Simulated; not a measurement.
{"formula": "NpHICl", "space_group": "R3m", "property": "Bader charges", "method": {"name": "r²SCAN+rVV10, with Bader's analysis of the density", "program": "our DFT code", "known_error": "In our tests on over 100 crystals, our DFT code's and VASP's mean charges of an element differed by 0.01 e in the median, and by about 0.3 e at most, in perchlorates, where our DFT code's match a calculation with all the electrons."}, "notes": ["A Bader charge is not an oxidation state: in a salt it's usually smaller, and in an alloy it also counts how the atoms share the space.", "Our own script averages the atoms' charges, and gives any maximum of the density on a bond between two like atoms of a non-metal or metalloid to those atoms.", "The values leave out spin–orbit coupling.", "The remaining notes are on the crystal's structure and ground state.", "A partly filled 5f shell has several states in r²SCAN, and a calculation can end in one that is up to 0.1 eV per atom above the lowest, with another gap and another ranking of the magnetic orders.", "The ground state's moments on neptunium are the spins alone, without the orbital moments that spin–orbit coupling brings. The real moments on neptunium, and their order, may be quite different, or they may vanish.", "r²SCAN puts the filled 5f levels of neptunium too high and the empty ones too low, so the real gap may be much wider than r²SCAN's, as it was by 1.5 to 2 eV in our tests of three dioxides.", "With spin–orbit coupling a gap in r²SCAN+rVV10 is usually too narrow, so it needn't be nearer the real one than the gap without.", "r²SCAN+rVV10 can choose the wrong magnetic order, or give one to a crystal that really has none."], "structure": {"cell": {"a": 4.004, "c": 21.303}, "sites": [["Np", "3a", 0, 0, 0], ["H", "3a", 0, 0, 0.337], ["I", "3a", 0, 0, 0.7703], ["Cl", "3a", 0, 0, 0.5867]], "relaxed_in": "r²SCAN+rVV10", "starting_structure": "a calculated one from the Alexandria database"}, "values": {"mean_charges_e": {"Np": 1.86, "H": -0.59, "I": -0.56, "Cl": -0.71}, "mean_basin_volumes_Å3": {"Np": 20.2, "H": 7.6, "I": 40.8, "Cl": 29.8}}, "ground_state": {"method": "r²SCAN+rVV10", "program": "our DFT code", "energy_above_hull_meV_per_atom": 2, "magnetic_order": "antiferromagnetic"}, "run_times": {"this_property": ["Our DFT code, r²SCAN+rVV10 single point with Bader charges (16 atoms, 128 k-points, spin-polarised): 3.4 min on 16 vCPUs (Intel Xeon)."]}}